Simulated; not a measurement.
{"formula": "ScPd2Al", "space_group": "Fm-3m", "property": "vacancy", "of": {"defect": "Pd vacancy", "charge": 0}, "method": {"name": "r²SCAN supercell, relaxed in a fixed cell", "program": "dft", "known_error": "In 25 pure metals the vacancy's energy was 0.3 eV from the measured one on average and up to 1.1 eV off; no alloy or metallic compound was checked, and of magnetic compounds only two oxides, whose O vacancies were 0.3 and 0.9 eV too high."}, "notes": ["It is in a supercell of 64 atoms that repeats every 11.0 Å.", "In the compound the chemical potential of Pd is at most its element's, and wherever it is lower, the vacancy costs less by as much."], "caution": "The crystal's structure or ground state is in some doubt; see the notes after the results.", "values": {"formation_energy_with_its_atom_put_in_its_element_eV": 1.51, "the_same_with_no_atom_moved_eV": 1.85, "element_as": "fcc Pd (space group Fm-3m, ferromagnetic in r²SCAN, unlike the real metal; the moments lower that metal by about 10 meV per Pd atom)", "change_of_net_moment_muB": 0.0}, "structure": {"cell": {"a": 6.342}, "sites": [["Sc", "4a", 0, 0, 0], ["Pd", "8c", 0.25, 0.25, 0.25], ["Al", "4b", 0.5, 0.5, 0.5]], "relaxed_in": "r²SCAN", "starting_structure": "a calculated one from the Materials Project"}, "ground_state": {"method": "r²SCAN", "program": "dft", "energy_above_hull_meV_per_atom": 0, "magnetic_order": "none"}, "notes_on_the_results": {"notes": ["Relaxing moves the nearest atoms: 4 Sc by 0.21 Å inwards; 4 Al by 0.12 Å outwards; 6 Pd by 0.05 Å outwards.", "A learned potential (PET-OMat) gave DFT its first guess, and found no other low minimum by pushing the atoms around this vacancy.", "The remaining notes are on the crystal's structure and ground state.", "Learned potentials relaxed some other structures of this formula and put them higher, and DFT didn't calculate them, so one may still be lower."]}, "run_times": {"this_property": ["The learned potential PET-OMat, relaxations of a supercell with a vacancy (63 atoms, 1 defect position): 23 s on 16 vCPUs (AMD EPYC).", "r²SCAN relaxation in a fixed cell (63 atoms, 3×3×3 k-mesh, 4 steps): 23 s on 16 vCPUs (AMD EPYC).", "r²SCAN relaxation in a fixed cell (64 atoms, 3×3×3 k-mesh, 4 steps): 1.8 min on 4 vCPUs (Intel Xeon 6975P-C).", "r²SCAN single point (63 atoms, 3×3×3 k-mesh, spin-polarised): 4 s on one H100 GPU.", "r²SCAN single point, 4 runs: from 3 s (4 atoms, 432 k-points) to 2.4 min (63 atoms, 3×3×3 k-mesh, spin-polarised) on 4 vCPUs (Intel Xeon), summing to 4.2 min.", "r²SCAN single point (63 atoms, 6×6×6 k-mesh): 61 s on 16 vCPUs (AMD EPYC).", "Together these used 52 vCPU-minutes and 4 s of an H100.", "Its runs, timed or not, include those on the perfect crystal, but not any shared ones behind its element's energy."]}}